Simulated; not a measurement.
{"material": "amorphous Ti₅₁Nb₃₂Ta₁₇ oxide", "nominal_atomic_percent": {"Nb": 9.86, "O": 69.18, "Ta": 5.24, "Ti": 15.72}, "how_its_cells_were_made": "The learned potential PET-MAD-S 1.6 cooled 6 melts of about 101 atoms (starting temperature 3200 to 3700 K) at 71 to 81 K/ps, with its pressure corrected to DFT's, to 45% of their starting temperature, and then to 300 K in a few ps. VASP, in r²SCAN+rVV10 without spin, then relaxed each glass's atoms and volume at 0 K. Springs kept the hot anions from pairing. So fast a quench leaves more disorder than a real glass has, and the composition may really crystallise or unmix.", "cell": "Number 1 of 6. One cell's values scatter about the glass's.", "atoms_in_the_cell": {"Nb": 10, "O": 72, "Ta": 6, "Ti": 16}, "structure": {"method": "A learned potential's quench, last relaxed in r²SCAN+rVV10 by our DFT code.", "cubic_cell_side_angstrom": 11.098, "positions_angstrom": {"Nb": [[1.26, 4.39, 3.24], [4.83, 10.7, 7.5], [9.78, 8.69, 1.63], [3.59, 10.92, 0.14], [4.51, 0.12, 3.09], [8.07, 0.77, 9.34], [7.95, 6.52, 4.95], [5.13, 5.12, 6.8], [3.78, 2.33, 5.49], [2.47, 5.42, 0.34]], "O": [[1.27, 5.34, 7.52], [8.54, 10.45, 4.55], [9.09, 6.96, 1.34], [8.14, 2.49, 8.7], [1.3, 3.02, 2.04], [10.6, 2.03, 7.17], [1.53, 0.57, 3.0], [7.11, 7.79, 3.88], [6.18, 4.51, 0.11], [4.68, 1.42, 6.9], [10.52, 6.99, 8.89], [3.68, 4.02, 1.06], [7.56, 4.88, 4.03], [3.19, 9.06, 10.58], [3.49, 3.77, 6.88], [8.13, 8.37, 6.08], [8.66, 6.07, 7.02], [6.61, 10.97, 8.59], [3.65, 6.17, 6.14], [10.66, 8.76, 11.1], [6.08, 10.34, 3.27], [5.59, 3.74, 5.46], [7.95, 0.96, 2.22], [10.68, 0.96, 4.68], [1.48, 10.56, 0.35], [3.57, 10.08, 1.99], [8.86, 3.93, 0.72], [5.0, 8.98, 8.68], [8.37, 2.13, 4.43], [10.21, 4.27, 8.81], [10.93, 8.2, 6.55], [3.16, 10.16, 7.05], [8.15, 5.62, 9.57], [2.12, 4.2, 9.9], [3.92, 0.28, 9.49], [2.4, 1.6, 0.28], [3.47, 0.18, 4.67], [11.01, 8.28, 2.98], [0.69, 10.87, 6.61], [2.05, 5.78, 2.13], [0.24, 3.82, 4.93], [8.71, 3.73, 6.37], [7.43, 1.43, 11.07], [1.83, 7.06, 10.2], [1.35, 6.2, 4.69], [2.79, 3.92, 4.41], [9.76, 6.76, 4.66], [2.0, 1.78, 5.67], [4.82, 6.23, 8.52], [0.33, 5.36, 0.07], [8.06, 8.53, 8.71], [6.28, 7.5, 10.43], [1.54, 9.23, 5.05], [6.44, 4.47, 8.18], [2.53, 7.85, 7.92], [5.08, 1.93, 4.01], [4.03, 6.31, 10.86], [5.85, 10.04, 6.07], [8.02, 10.17, 10.67], [4.63, 2.69, 10.05], [9.66, 0.06, 8.71], [0.89, 9.8, 8.79], [5.59, 10.11, 0.14], [8.11, 9.47, 1.97], [1.68, 1.59, 8.71], [6.43, 3.17, 2.22], [10.36, 1.5, 11.08], [6.29, 6.27, 6.02], [4.78, 1.14, 1.35], [10.6, 5.0, 2.71], [10.43, 10.71, 2.05], [10.2, 2.04, 2.4]], "Ta": [[6.33, 5.67, 9.82], [9.31, 7.7, 7.61], [0.67, 1.12, 1.4], [3.69, 7.61, 9.35], [6.79, 3.15, 4.0], [10.04, 2.65, 5.54]], "Ti": [[1.53, 9.16, 7.0], [0.3, 7.67, 4.68], [9.92, 5.34, 1.11], [7.08, 10.77, 1.09], [0.25, 0.64, 8.14], [6.64, 9.14, 9.76], [0.39, 5.45, 9.14], [8.5, 4.27, 8.13], [7.14, 9.4, 4.86], [2.83, 2.47, 9.8], [9.37, 0.46, 3.36], [2.24, 5.08, 6.05], [1.2, 9.02, 10.38], [1.49, 0.18, 4.83], [5.15, 3.09, 0.69], [8.97, 2.18, 0.98]]}}, "density": {"method": "The volume that VASP's r²SCAN+rVV10 gave after the learned potential's quench.", "known_error": "It was 4% from the measured density (root mean square) in 45 oxide glasses and dense films.", "g_per_cm3": 4.78}, "thermal_conductivity": {"method": "Calculated by the harmonic theory of Allen and Feldman, in r²SCAN+rVV10 without spin, by our plane-wave PAW DFT code. That relaxed the cell's atoms again at its volume, to 0.003 eV/Å, and found its force constants by perturbation theory, at 500 eV and Γ. They were interpolated to 4×4×4 wavevectors, with the long-ranged forces of the Born charges. A mode's diffusivity sums its couplings to the others by the heat flux, and we gave that sum's delta function a Gaussian's standard deviation of 1.1 meV, which is four spacings of the lower half of the modes. The modes have Bose–Einstein statistics, and the structure is frozen at every temperature. Anharmonicity, the long free paths of sound waves, any electrons' heat and a film's interfaces are left out.", "known_error": "It usually reads low, and it failed its check on films. For about 55 bulk oxide glasses at room temperature, it gave a median 0.8 of the measured value, and 0.65 to 1.1 for eight in ten. About a quarter of those were measured as diffusivities, which we multiplied by our own heat capacities. For 19 oxide and nitride films the median was 0.8 too, but that range was 0.5 to 1.6, and it predicted the changes between one laboratory's films no better than assuming none. In–Zn and In–Ga–Zn oxides read 0.45 to 0.75, and no oxide of Hf or Zr could be checked. Other temperatures are nearly unchecked, and the cold values can be much lower still, as Si₃N₄'s was at 100 K.", "at_300_k_w_per_m_k": 0.858, "along_x_y_and_z_at_300_k_w_per_m_k": [0.883, 0.858, 0.834], "by_temperature_w_per_m_k": {"100 K": 0.414, "150 K": 0.583, "200 K": 0.704, "250 K": 0.793, "300 K": 0.858, "400 K": 0.944, "500 K": 0.994, "600 K": 1.02}}, "dielectric_response": {"method": "Perturbation theory in r²SCAN+rVV10 by our DFT code, on a shifted 2×2×2 mesh, with the ions' part from the harmonic modes at Γ. One soft mode can dominate that part in a cell.", "known_error": "These weren't themselves checked against measurements. In 356 oxide cells both constants were a median 2% above those of a method in VASP, whose static constant erred by about 25% against measured oxides. That one was 1.6 to 1.8 times too high for five of nine films with much La or Zr, and only 0.4 to 0.6 of the four highest measured constants, those of Nb₂O₅, SrTa₂O₆, LaLuO₃ and a bismuth borate.", "electronic_dielectric_constant": 4.87, "static_dielectric_constant": 22.9, "mean_born_charges_e": {"Nb": 6.32, "O": -2.58, "Ta": 6.17, "Ti": 5.35}}, "run_times": ["r²SCAN+rVV10 relaxation, perturbation theory with a field and Allen–Feldman sums in our DFT code (104 atoms): 678 s on 16 vCPUs (AMD EPYC)."]}